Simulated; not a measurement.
{"formula": "CsTaOCl4", "space_group": "C2", "property": "band gap", "method": {"name": "HSE06, without phonons or spin–orbit coupling, but for the values that name the coupling", "program": "dft"}, "notes": ["HSE06's band edges were sought on its k-mesh, at points where the ground state's bands lie at or near their edges, and where its own levels pointed to a narrower gap. So a place that symmetry doesn't fix is usually taken from those bands, and is only rough.", "The change that spin–orbit coupling makes to the gap is from HSE06 made self-consistent with it.", "Coordinates of k are in the reciprocal axes of the conventional cell."], "caution": "The crystal's structure or ground state is in some doubt; see the notes after the results.", "structure": {"cell": {"a": 12.133, "b": 3.934, "c": 8.044, "beta": 111.26}, "sites": [["Cs", "2a", 0, 0, 0], ["Ta", "2b", 0, 0.4558, 0.5], ["O", "2b", 0, 0.9951, 0.5], ["Cl", "4c", 0.141, 0.5049, 0.3603], ["Cl", "4c", 0.1552, 0.5022, 0.7878]], "relaxed_in": "r²SCAN+rVV10", "starting_structure": "a calculated one from the Open Quantum Materials Database"}, "values": {"band_gap_eV": 4.24, "gap_type": "indirect", "valence_top_at": "near k = (1, 0.35, 0)", "conduction_bottom_at": "zone-boundary point k = (1, 0, 0)", "least_direct_gap_eV": 4.39, "least_direct_gap_at": "Γ", "band_gap_with_spin_orbit_eV": 4.2, "least_direct_gap_with_spin_orbit_eV": 4.31}, "ground_state": {"method": "r²SCAN+rVV10", "program": "dft", "energy_above_hull_meV_per_atom": 25, "band_gap_eV": 3.34, "band_gap_with_spin_orbit_eV": 3.3, "magnetic_order": "none"}, "notes_on_the_results": {"notes": ["The remaining notes are on the crystal's structure and ground state.", "The crystal's strongest bonds, judged by their lengths, formed layers before its relaxation, and now form a three-dimensional network."], "on_the_method": {"known_error": "In our tests on 35 oxides of early transition metals to which it gave over 4 eV, HSE06's gap was always wider than the measured one, mostly an edge of absorption, by 1.0 eV on average."}}, "run_times": {"this_property": ["HSE06 single point with band energies, 2 runs (7 atoms): 14 s (36 k-points, bands at 7 k-points) and 18 s (24 k-points, bands at 1 k-point) on 16 vCPUs (Intel Xeon).", "HSE06+SOC single point with band energies (7 atoms, 24 k-points, bands at 1 k-point): 63 s on 16 vCPUs (Intel Xeon).", "Together these used 25 vCPU-minutes."]}}